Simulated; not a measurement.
{"formula": "YInTe2", "space_group": "Amm2", "property": "refractive index and optical absorption", "method": {"name": "r²SCAN with spin–orbit coupling, by independent particles, with the shift that would give HSE06's gap without the coupling, and without excitons, local fields or phonons", "program": "dft"}, "notes": ["Optical spectrum by independent particles, in the DFT code with r²SCAN and spin–orbit coupling, on the structure that r²SCAN+rVV10 relaxed, without excitons, local fields or phonons. Each transition is smeared by 0.1 eV, which limits how well an onset is placed.", "The remaining notes are on the crystal's structure and ground state.", "The ground state's two gaps alone don't show whether spin–orbit coupling has inverted the bands."], "caution": "Some of these results are doubtful; see the notes after them.", "values": {"refractive_index_at_589_nm": null, "onset_of_direct_absorption_at_1_per_μm_eV": null}, "structure": {"cell": {"a": 4.494, "b": 4.295, "c": 11.829}, "sites": [["Y", "2a", 0, 0, 0], ["In", "2b", 0.5, 0, 0.19], ["Te", "2a", 0, 0, 0.7074], ["Te", "2b", 0.5, 0, 0.4301]], "relaxed_in": "r²SCAN+rVV10", "starting_structure": "a calculated one from the Alexandria database"}, "ground_state": {"method": "r²SCAN+rVV10", "program": "dft", "energy_above_hull_meV_per_atom": 38, "magnetic_order": "none"}, "notes_on_the_results": {"notes": ["Since the unshifted direct gap with the coupling is so narrow, none of the figures in these notes is given as a value.", "Every transition is moved up by 0.18 eV, which without the coupling would make the least direct gap 0.41 eV, as in HSE06. The coupling narrows r²SCAN's least direct gap by 0.11 eV, to 0.12 eV, which the shift makes 0.30 eV. It narrows r²SCAN's band gap by 0.05 eV, and the same change turns the 0.31 eV in HSE06 into 0.26 eV.", "Averaged over polarisations, absorption reaches 1 per μm (10⁴ cm⁻¹) at 0.30 eV, which is 0.04 eV above the band gap of 0.26 eV, and 10 per μm at 0.74 eV. At 589 nm (2.10 eV) it is 54 per μm.", "Some polarisation reaches 1 per μm at 0.30 eV, and at 0.90 eV all of them do, a spread of 0.60 eV. By axis, it is first reached at 0.30 eV along a, 0.59 eV along b and 0.90 eV along c.", "Up to 7 eV, the mean ε₂, smoothed by 0.1 eV, has peaks of 15 at 0.6 eV, 24 at 1.7 eV and 16 at 3.6 eV.", "With the ions held, the mean permittivity is 29.63 in the static limit, for a long-wave index of 5.44 and a birefringence of 3.343. At 589 nm the mean refractive index is 3.31 (2.10 along a, 3.40 along b and 4.73 along c), with a birefringence of 2.627. That photon's energy lies above the direct gap, so the index there is the real part of a complex one, and can change fast with the wavelength. The mean index doesn't rise from 656 nm to 486, where it is 3.76 and 3.22, so it has no Abbe number.", "Sunlight (AM1.5G) offers 69.0 mA/cm² above the band gap of 0.26 eV, of which a film 500 nm thick on a mirror, with no reflection at its front, absorbs 68.8. With only the radiative loss of a perfect absorber with that gap, the film's efficiency would be 3.4%.", "Without the coupling, by the same functional and shift, absorption would reach 1 per μm at 0.41 eV, which is 0.10 eV above its band gap of 0.31 eV; the spread between polarisations would be 0.60 eV; at 589 nm the absorption would be 52 per μm and the index 3.26; the film's efficiency would be 5.4%.", "The shift exceeds the unshifted direct gap with the coupling, so the strength of the absorption near the edge is uncertain. The coupling could be strong enough here to have inverted the bands, which this crystal's symmetry wouldn't show. If it has, this isn't an ordinary insulator's spectrum. With the coupling the unshifted direct gap is under 0.15 eV. In this sum one k-point at so narrow a gap stands for its whole cell of the mesh, or is missed, so the absorption near the edge and the permittivity can be out several times over.", "The remaining notes are on the crystal's structure and ground state.", "Another structure of this formula, one built by analogy with a form of TlYTe₂, in space group R-3m, lies 19 meV per atom below the crystal.", "In r²SCAN+rVV10, a gap as narrow as this crystal's is often half the real one, or less."], "on_the_method": {"known_error": "Our tests don't cover a spectrum that fails its checks."}}, "run_times": {"this_property": ["r²SCAN single point, 2 runs (4 atoms): 7 s (72 k-points) and 18 s (420 k-points) on 4 vCPUs (Intel Xeon).", "r²SCAN single point with band energies, 4 runs (4 atoms, 200 k-points): from 11 s (bands at 10 k-points) to 24 s (bands at 187 k-points) on 4 vCPUs (Intel Xeon), summing to 63 s.", "HSE06 single point with band energies, 3 runs (4 atoms, 144 k-points): from 12 s (bands at 13 k-points) to 30 s (bands at 12 k-points) on 16 vCPUs, summing to 64 s.", "r²SCAN+SOC single point with band energies (4 atoms, 144 k-points, with a search for the band edges over many further k-points): 6 s on 16 vCPUs (AMD EPYC).", "r²SCAN+SOC ground state and band symmetries (4 atoms, 6×6×6 k-mesh): 9 s on 16 vCPUs (AMD EPYC).", "r²SCAN+SOC single point with independent-particle optics (4 atoms, 300 k-points, 19,200-point k-mesh for the optics, 108 bands): 4.5 min on 16 vCPUs (AMD EPYC).", "r²SCAN single point with independent-particle optics (4 atoms, 300 k-points, 19,200-point k-mesh for the optics, 54 bands): 79 s on 16 vCPUs (Intel Xeon).", "r²SCAN single point with independent-particle optics (4 atoms, 270 k-points, 135-point k-mesh for the optics, 54 bands, k·p interpolation between the k-points): 41 s on 4 vCPUs (Intel Xeon).", "Together these used 2.0 vCPU-hours."]}}